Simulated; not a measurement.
{"formula": "Rh2CrAl", "space_group": "P4/mmm", "property": "relaxed structure and formation energy", "method": {"name": "r²SCAN", "program": "dft", "known_error": "On magnetic metals in our tests, it missed measured formation enthalpies by 0.08 eV per atom and volumes by 2% on average. Its competing phases and elements may have used any of our builds. Put on one zero, their energies agreed within 0.13 meV per atom in nine of ten, but about one magnetic run in fifty ended in another state."}, "notes": ["A learned potential took the relaxation's first steps, and DFT finished it. No distortion of lower symmetry was looked for, except any that an order of spins or orbitals brings, so the crystal may be unstable against one.", "The hull is built from a list of measured and predicted phases of these elements, in the same method. Most of those were relaxed by a learned potential and then loosely by DFT, which in a few left the potential's cell as it was.", "In our tests the cohesive energies of 22 transition metals missed by 0.4 eV per atom on average, and a compound carries its elements' errors in proportion.", "The states at the Fermi level are averaged over about 0.1 eV.", "r²SCAN puts the magnetic metals Cr, Fe and Co too low in energy beside many of their compounds, so one that has been made can seem unstable, most of all where that element is among its competing phases. In our tests, the formation energies of CoSb, Co₂P, Zr₂Co, HfCo₂, FeGe, FeSi and Cr₃Si lay about 0.1 to 0.2 eV per atom above measured ones, but those of Pt's alloys with Cr or Fe (CrPt₃, FePt, FePt₃ and Fe₃Pt) lay about as far below.", "r²SCAN can give a metal moments that are too large, or that the real one lacks, and can choose the wrong order."], "structure": {"cell": {"a": 4.245, "c": 3.009}, "sites": [["Rh", "2e", 0, 0.5, 0.5], ["Cr", "1a", 0, 0, 0], ["Al", "1c", 0.5, 0.5, 0]], "relaxed_in": "r²SCAN", "before_relaxation": {"source": "a calculated one from the Alexandria database", "space_group": "P4/mmm", "cell": {"a": 4.288, "c": 2.998}, "sites": [["Rh", "2e", 0, 0.5, 0.5], ["Cr", "1a", 0, 0, 0], ["Al", "1c", 0.5, 0.5, 0]]}}, "values": {"formation_energy_eV_per_atom": -0.656, "energy_above_hull_meV_per_atom": 6, "cohesive_energy_eV_per_atom": 5.15, "band_gap_eV": 0.0, "states_at_fermi_level_per_eV_per_atom": 0.51, "unenhanced_sommerfeld_coefficient_mJ_per_K2_per_mol_of_atoms": 1.21, "density_g_per_cm3": 8.72, "volume_Å3_per_atom": 13.55, "magnetic_order": "antiferromagnetic", "kind_of_order_is_decided_in_this_method": true, "net_moment_μB_per_formula_unit": 0.0, "dimensions_of_bonding": 3, "is_polar": false, "nearest_neighbours_Å": {"Rh–Al": 2.6, "Rh–Cr": 2.6}, "neighbours": {"Rh": "4 Cr at 2.60 Å, 4 Al at 2.60 Å and 6 Rh (4 at 3.00 and 2 at 3.01 Å)", "Cr": "8 Rh at 2.60 Å, 4 Al at 3.00 Å and 2 Cr at 3.01 Å", "Al": "8 Rh at 2.60 Å, 4 Cr at 3.00 Å and 2 Al at 3.01 Å"}, "lowest_mixture_of_other_formulas": [{"formula": "CrRh6Al5", "space_group": "Immm", "share_of_atoms": 0.6, "formation_energy_eV_per_atom": -1.003, "structure_is_by_analogy": true}, {"formula": "CrRh", "space_group": "P4/mmm", "share_of_atoms": 0.4, "formation_energy_eV_per_atom": -0.15, "structure_is_by_analogy": true}], "energy_above_that_mixture_meV_per_atom": 6}, "notes_on_the_results": {"notes": ["The formation energy is relative to fcc Rh, antiferromagnetic bcc Cr and fcc Al.", "Another structure of this formula, one built by analogy with a form of Rh₂CrGa, in space group Fm-3m, lies 11 meV per atom above the crystal."]}, "run_times": {"relaxation_and_ground_state": ["The learned potential PET-OMat, first guess at the structure, which DFT may not use (4 atoms): 15 s on 4 vCPUs (Intel Xeon).", "r²SCAN single point, 13 runs (spin-polarised): from 4 s (4 atoms, 160 k-points) to 34 s (16 atoms, 196 k-points, light settings) on 4 vCPUs (Intel Xeon), summing to 3.4 min.", "r²SCAN single point (16 atoms, 256 k-points, spin-polarised, light settings): 21 s on 16 vCPUs (Intel Xeon).", "r²SCAN relaxation (4 atoms, 648 k-points, spin-polarised, 5 steps): 11 s on 4 vCPUs (Intel Xeon).", "r²SCAN relaxation, 3 runs (spin-polarised): from 7 s (8 atoms, 7×7×7 k-mesh, 5 steps) to 14 s (4 atoms, 3,630 k-points, 5 steps) on 16 vCPUs (Intel Xeon), summing to 30 s.", "r²SCAN single point with band energies (8 atoms, 768 k-points, bands at 197 k-points, spin-polarised): 10 s on 16 vCPUs (Intel Xeon).", "Together these used 32 vCPU-minutes."]}}